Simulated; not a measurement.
{"formula": "C12H26N6O8", "space_group": "P-1", "property": "relaxed structure and formation energy", "method": {"name": "r²SCAN+rVV10", "program": "dft", "known_error": "On molecular and organic crystals with hydrogen in our tests, none with a Hubbard U, it put 14 formation energies 0.1 eV per atom below their measured enthalpies, and made volumes 5% too small, on average. Its competing phases and elements may have used one too. Put on one zero, their energies agreed within 0.13 meV per atom in nine of ten, but about one magnetic run in fifty ended in another state."}, "notes": ["The hull is built from a list of measured and predicted phases of these elements, in the same method. Most of those were relaxed by a learned potential and then loosely by DFT, which in a few left the potential's cell as it was.", "The formation energy leaves out zero-point energy, which matters with so much hydrogen, and in our tests those of compounds rich in N–H bonds lay 0.06 to 0.19 eV per atom below their measured enthalpies.", "An organic compound can lie far above the hull and still keep, since its bonds change only over high barriers.", "The groups are judged by their atoms' distances, and leave out bonds to metals.", "A label such as C1 counts that element's sites, in the structure's order.", "The formation energy is relative to graphite, H₂ molecules, O₂ molecules and N₂ molecules.", "Our list of phases has no other structure of this formula, so none was compared.", "The gap in r²SCAN+rVV10 is typically 20 to 30% too narrow, by our tests."], "values": {"formation_energy_eV_per_atom": -0.539, "energy_above_hull_meV_per_atom": 77, "cohesive_energy_eV_per_atom": 4.48, "band_gap_eV": 5.39, "gap_is_direct": false, "least_direct_gap_eV": 5.44, "density_g_per_cm3": 1.56, "volume_Å3_per_atom": 7.81, "magnetic_order": "none", "covalent_groups_of_non_metals_per_formula_unit": {"C5H6O4": 1, "C5H8O4": 1, "CH6N3": 2}, "dimensions_of_bonding": 1, "is_polar": false, "nearest_neighbours_Å": {"H–N": 1.01, "C–H": 1.09, "H–O": 1.21, "C–O": 1.24, "C–N": 1.33}, "neighbours": {"C1, C2 and C4": "2 H at 1.09 to 1.10 Å (105 to 108° apart) and 2 C at 1.50 to 1.51 Å (C–C–C 107 to 117°)", "C3 and C5": "2 O at 1.24 to 1.30 Å (122 to 123° apart) and 1 C at 1.50 to 1.51 Å", "C6": "3 N (2 at 1.33 and 1 at 1.34 Å)", "H1 and H2": "2 O at 1.21 Å (180° apart)", "H3, H4, H5, H7, H8 and H12": "1 C at 1.09 to 1.10 Å", "H6, H9 and H14": "1 N at 1.01 to 1.02 Å, facing 1 O at 1.85 to 1.99 Å (N–H···O 141 to 171°)", "H10, H11 and H13": "1 N at 1.01 Å, facing 1 O at 2.09 to 2.15 Å (N–H···O 136 to 168°)", "O1 and O3": "1 C at 1.24 Å", "O2 and O4": "1 H at 1.21 Å and 1 C at 1.29 to 1.30 Å", "N1, N2 and N3": "2 H at 1.01 to 1.02 Å (116 to 121° apart) and 1 C at 1.33 to 1.34 Å"}, "lowest_mixture_of_other_formulas": [{"formula": "(NH4)2CO3·H2O", "space_group": "Pnma", "share_of_atoms": 0.327, "formation_energy_eV_per_atom": -0.855, "structure_is_from": "OQMD"}, {"formula": "NH3·H2O", "space_group": "Pbca", "share_of_atoms": 0.269, "formation_energy_eV_per_atom": -0.675}, {"formula": "NH4CH2O2N", "space_group": "Ibam", "share_of_atoms": 0.211, "formation_energy_eV_per_atom": -0.731, "structure_is_from": "the Materials Project"}, {"formula": "C", "share_of_atoms": 0.192}], "energy_above_that_mixture_meV_per_atom": 77}, "measured": ["Measured at 100 K: a = 5.284 Å, b = 8.501 Å, c = 10.466 Å, α = 69.10°, β = 77.91° and γ = 89.42° (Videnova-Adrabinska et al., New Journal of Chemistry, 2007; COD 7052108). The relaxed volume is 5.2% smaller. In the measured cell, the relaxed fractional coordinates put every atom but H within 0.03 Å of its measured place, and every H within 0.19 Å. A measured place of H is often rough, above all where it was found with X-rays, which hardly see H and put it too near the atom that it is bonded to.", "Measured: volume 8.24 Å³/atom (100 K, diffraction)."], "structure": {"cell": {"a": 5.148, "b": 8.395, "c": 10.341, "alpha": 69.65, "beta": 76.22, "gamma": 88.8}, "sites": [["C", "2i", 0.0251, 0.717, 0.1559], ["C", "2i", 0.0442, 0.5316, 0.2416], ["C", "2i", 0.1359, 0.2475, 0.9538], ["C", "2i", 0.2336, 0.5258, 0.3346], ["C", "2i", 0.2588, 0.3554, 0.4427], ["C", "2i", 0.3924, 0.8822, 0.7424], ["H", "1a", 0, 0, 0], ["H", "1h", 0.5, 0.5, 0.5], ["H", "2i", 0.0621, 0.2145, 0.7726], ["H", "2i", 0.1196, 0.4611, 0.1706], ["H", "2i", 0.1532, 0.5267, 0.6922], ["H", "2i", 0.119, 0.814, 0.6506], ["H", "2i", 0.1754, 0.6133, 0.3926], ["H", "2i", 0.2264, 0.7782, 0.1007], ["H", "2i", 0.2186, 0.0278, 0.5847], ["H", "2i", 0.2883, 0.6257, 0.8496], ["H", "2i", 0.3339, 0.0073, 0.1958], ["H", "2i", 0.4348, 0.5743, 0.2675], ["H", "2i", 0.4535, 0.8722, 0.3395], ["H", "2i", 0.4677, 0.2914, 0.0977], ["O", "2i", 0.1314, 0.2249, 0.4568], ["O", "2i", 0.136, 0.0894, 0.0321], ["O", "2i", 0.2624, 0.3631, 0.9663], ["O", "2i", 0.4208, 0.3558, 0.5215], ["N", "2i", 0.2362, 0.9082, 0.6528], ["N", "2i", 0.4035, 0.7286, 0.8373], ["N", "2i", 0.4585, 0.9868, 0.2618]], "relaxed_in": "r²SCAN+rVV10", "before_relaxation": {"source": "a measured one from the Crystallography Open Database", "space_group": "P-1", "cell": {"a": 5.284, "b": 8.501, "c": 10.466, "alpha": 69.1, "beta": 77.91, "gamma": 89.42}, "sites": [["C", "2i", 0.0243, 0.716, 0.1559], ["C", "2i", 0.0424, 0.531, 0.2421], ["C", "2i", 0.1386, 0.2486, 0.9532], ["C", "2i", 0.2317, 0.5254, 0.3348], ["C", "2i", 0.2583, 0.3547, 0.4424], ["C", "2i", 0.391, 0.8826, 0.7428], ["H", "1a", 0, 0, 0], ["H", "1h", 0.5, 0.5, 0.5], ["H", "2i", 0.049, 0.2232, 0.7835], ["H", "2i", 0.102, 0.4689, 0.1801], ["H", "2i", 0.128, 0.521, 0.7005], ["H", "2i", 0.133, 0.8257, 0.6538], ["H", "2i", 0.183, 0.6006, 0.3867], ["H", "2i", 0.198, 0.7701, 0.107], ["H", "2i", 0.223, 0.014, 0.5933], ["H", "2i", 0.303, 0.641, 0.8456], ["H", "2i", 0.362, 0.0068, 0.2044], ["H", "2i", 0.406, 0.5678, 0.2763], ["H", "2i", 0.465, 0.891, 0.3271], ["H", "2i", 0.487, 0.2867, 0.1052], ["O", "2i", 0.1356, 0.2258, 0.4547], ["O", "2i", 0.1383, 0.0908, 0.0315], ["O", "2i", 0.2645, 0.3623, 0.9649], ["O", "2i", 0.4183, 0.3547, 0.5218], ["N", "2i", 0.2353, 0.9087, 0.6536], ["N", "2i", 0.4025, 0.7298, 0.8372], ["N", "2i", 0.4618, 0.9883, 0.262]]}}, "notes_on_the_results": {"notes": ["DFT reaches this structure both by itself and after a learned potential has taken the relaxation's first steps. No distortion of lower symmetry was looked for, except any that an order of spins or orbitals brings, so the crystal may be unstable against one.", "Its volume ends 5% smaller than in the measured structure from which it began. The calculation leaves out thermal and zero-point expansion.", "The strongest bonds, judged by their lengths, form chains and separate CH₆N₃ groups, and the shortest contact between those is H–O at 1.85 Å. Between atoms other than H it is O–N at 2.85 Å.", "The relaxed crystal is itself among the listed phases, and the Materials Project or the COD lists a sample in its space group.", "No moments survive from a start with parallel spins.", "The band gap is indirect, from the zone-boundary point k = (0.5, −0.5, 0) to a point near k = (−0.25, 0.17, 0.42). The least direct gap lies at a point near k = (0.29, −0.21, 0.53). Here k is in the reciprocal axes of the conventional cell."]}, "run_times": {"relaxation_and_ground_state": ["The learned potential PET-MAD, first guess at the structure, which DFT may not use (52 atoms): 33 s on 4 vCPUs (AMD EPYC).", "r²SCAN+rVV10 single point, 2 runs (52 atoms, 24 k-points, spin-polarised): 12 s each on 16 vCPUs (AMD EPYC).", "r²SCAN+rVV10 relaxation, 5 runs (52 atoms): from 10 s (36 k-points, 2 steps) to 45 s (112 k-points, 2 steps) on 16 vCPUs, summing to 2.0 min.", "r²SCAN+rVV10 single point with band energies, 2 runs (52 atoms, 36 k-points): 15 s (bands at 55 k-points) and 19 s (bands at 114 k-points) on 16 vCPUs (AMD EPYC).", "Together these used 50 vCPU-minutes."]}}